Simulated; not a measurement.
{"formula": "LiBaB9O15", "space_group": "R-3c", "property": "cell", "units": {"volume": "Å³ per atom", "a": "Å", "c": "Å"}, "notes": ["A calculated cell leaves out zero-point and thermal expansion, unless its method names them.", "The starting structure is a measured one from the Crystallography Open Database, with 52 atoms in the primitive cell.", "A method without structure_from relaxed the crystal itself. Its time sums all of its runs on this crystal, with any search of magnetic orders. A method with structure_from starts from that ground state, whose runs its time leaves out, and so does one with relaxed_again_from, which then relaxes the crystal by its own method. Runs on elements and free atoms, which many crystals share, are mostly left out too. Machines differ, so like runs' times can differ severalfold. K-points are counted before symmetry."], "calculated": {"the local density approximation": [{"method": "LDA", "program": "our DFT code", "values": {"volume": 11.04, "a": 10.811, "c": 17.01}, "vCPU_hours": 0.18, "longest_run": "Our DFT code, LDA single point (52 atoms, 3×3×3 k-mesh, spin-polarised): 16 s on 4 vCPUs (AMD EPYC)"}], "GGAs": [{"method": "AM05", "program": "VASP 6.6.1", "values": {"volume": 11.72, "a": 11.074, "c": 17.218}}, {"method": "BLYP", "program": "our DFT code", "values": {"volume": 12.18, "a": 11.264, "c": 17.299}, "vCPU_hours": 0.28, "longest_run": "Our DFT code, BLYP relaxation (52 atoms, 3×3×3 k-mesh, 6 steps): 25 s on 16 vCPUs (Intel Xeon)"}, {"method": "PBE", "program": "VASP 6.6.1", "values": {"volume": 11.9, "a": 11.152, "c": 17.231}}, {"method": "PBE", "program": "our DFT code", "values": {"volume": 11.91, "a": 11.152, "c": 17.245}, "vCPU_hours": 0.23, "longest_run": "Our DFT code, PBE single point with band energies (52 atoms, 3×3×3 k-mesh, bands at 27 k-points): 18 s on 16 vCPUs (Intel Xeon)"}, {"method": "PBEsol", "program": "our DFT code", "values": {"volume": 11.52, "a": 10.989, "c": 17.182}, "vCPU_hours": 0.2, "longest_run": "Our DFT code, PBEsol single point with band energies (52 atoms, 3×3×3 k-mesh, bands at 27 k-points): 13 s on 16 vCPUs (Intel Xeon)"}, {"method": "PBEsol", "program": "VASP 6.6.1", "values": {"volume": 11.53, "a": 10.995, "c": 17.183}}, {"method": "revPBE", "program": "our DFT code", "values": {"volume": 12.29, "a": 11.293, "c": 17.364}, "vCPU_hours": 0.21, "longest_run": "Our DFT code, revPBE single point (52 atoms, 80 k-points): 14 s on 16 vCPUs (Intel Xeon)"}, {"method": "RPBE", "program": "our DFT code", "values": {"volume": 12.37, "a": 11.326, "c": 17.376}, "vCPU_hours": 0.27, "longest_run": "Our DFT code, RPBE single point with band energies (52 atoms, 3×3×3 k-mesh, bands at 27 k-points): 21 s on 16 vCPUs (Intel Xeon)"}], "GGAs with dispersion forces": [{"method": "BEEF-vdW", "program": "VASP 6.6.1", "values": {"volume": 11.92, "a": 11.173, "c": 17.198}}, {"method": "optB86b-vdW", "program": "VASP 6.6.1", "values": {"volume": 11.52, "a": 11.003, "c": 17.139}}, {"method": "optB88-vdW", "program": "VASP 6.6.1", "values": {"volume": 11.54, "a": 11.018, "c": 17.125}}, {"method": "PBE+D3", "program": "our DFT code", "values": {"volume": 11.61, "a": 11.049, "c": 17.136}, "vCPU_hours": 0.23, "longest_run": "Our DFT code, PBE+D3 relaxation (52 atoms, 3×3×3 k-mesh, 6 steps): 14 s on 16 vCPUs (Intel Xeon)"}, {"method": "rev-vdW-DF2", "program": "VASP 6.6.1", "values": {"volume": 11.55, "a": 11.019, "c": 17.139}}, {"method": "revPBE+D3", "program": "our DFT code", "values": {"volume": 11.71, "a": 11.103, "c": 17.117}, "vCPU_hours": 0.24, "longest_run": "Our DFT code, revPBE+D3 single point with band energies (52 atoms, 3×3×3 k-mesh, bands at 27 k-points): 17 s on 16 vCPUs (Intel Xeon)"}, {"method": "rVV10", "program": "VASP 6.6.1", "values": {"volume": 11.63, "a": 11.055, "c": 17.135}}, {"method": "vdW-DF-cx", "program": "VASP 6.6.1", "values": {"volume": 11.57, "a": 11.006, "c": 17.199}}, {"method": "vdW-DF2", "program": "VASP 6.6.1", "values": {"volume": 11.98, "a": 11.204, "c": 17.184}}, {"method": "vdW-DF3-opt2", "program": "VASP 6.6.1", "values": {"volume": 11.47, "a": 10.986, "c": 17.117}}], "meta-GGAs": [{"method": "LAK", "program": "VASP 6.6.1", "values": {"volume": 11.52, "a": 11.066, "c": 16.954}}, {"method": "MS2", "program": "VASP 6.6.1", "values": {"volume": 11.48, "a": 11.035, "c": 16.985}}, {"method": "r²SCAN", "program": "our DFT code", "values": {"volume": 11.5, "a": 11.019, "c": 17.066}, "vCPU_hours": 0.27, "longest_run": "Our DFT code, r²SCAN single point (52 atoms, 3×3×3 k-mesh, spin-polarised): 20 s on 16 vCPUs (Intel Xeon)"}, {"method": "r²SCAN", "program": "VASP 6.6.1", "values": {"volume": 11.5, "a": 11.022, "c": 17.059}}, {"method": "r²SCAN", "program": "ABINIT 10.8.3", "values": {"volume": 11.55, "a": 11.041, "c": 17.06}}, {"method": "r²SCAN+D3", "program": "our DFT code", "values": {"volume": 11.38, "a": 10.973, "c": 17.022}, "vCPU_hours": 0.36, "longest_run": "Our DFT code, r²SCAN+D3 single point (52 atoms, 3×3×3 k-mesh, spin-polarised): 41 s on 16 vCPUs (Intel Xeon)"}, {"method": "r²SCAN+D4", "program": "our DFT code", "values": {"volume": 11.4, "a": 10.985, "c": 17.016}, "vCPU_hours": 0.35, "longest_run": "Our DFT code, r²SCAN+D4 single point (52 atoms, 80 k-points): 27 s on 16 vCPUs (Intel Xeon)"}, {"method": "r²SCAN+rVV10", "program": "our DFT code", "values": {"volume": 11.33, "a": 10.949, "c": 17.022}, "vCPU_hours": 0.28, "longest_run": "Our DFT code, r²SCAN+rVV10 single point (52 atoms, 3×3×3 k-mesh, spin-polarised): 16 s on 16 vCPUs (Intel Xeon)"}, {"method": "SCAN", "program": "VASP 6.6.1", "values": {"volume": 11.42, "a": 11.002, "c": 17}}], "hybrid functionals": [{"method": "B3LYP", "program": "our DFT code", "values": {"volume": 11.82, "a": 11.148, "c": 17.13}, "vCPU_hours": 1.2, "longest_run": "Our DFT code, B3LYP single point with band energies (52 atoms, 3×3×3 k-mesh, bands at 1 k-point): 79 s on 16 vCPUs (Intel Xeon)"}, {"method": "HSE06", "program": "our DFT code", "values": {"volume": 11.58, "a": 11.051, "c": 17.084}, "vCPU_hours": 1.0, "longest_run": "Our DFT code, HSE06 single point with band energies (52 atoms, 3×3×3 k-mesh, bands at 1 k-point): 94 s on 16 vCPUs (Intel Xeon)"}, {"method": "HSE06", "program": "VASP 6.6.1", "values": {"volume": 11.58, "a": 11.056, "c": 17.07}}, {"method": "HSE06+D3", "program": "our DFT code", "values": {"volume": 11.32, "a": 10.957, "c": 16.982}, "vCPU_hours": 1.2, "longest_run": "Our DFT code, HSE06 single point with band energies (52 atoms, 3×3×3 k-mesh, bands at 1 k-point): 2.5 min on 16 vCPUs (Intel Xeon)"}, {"method": "HSEsol", "program": "our DFT code", "values": {"volume": 11.31, "a": 10.934, "c": 17.033}, "vCPU_hours": 2.6, "longest_run": "Our DFT code, HSEsol relaxation (52 atoms, 9 k-points, 5 steps): 4.5 min on 16 vCPUs (AMD EPYC)"}, {"method": "PBE0", "program": "our DFT code", "values": {"volume": 11.58, "a": 11.044, "c": 17.096}, "vCPU_hours": 1.1, "longest_run": "Our DFT code, PBE0 relaxation (52 atoms, 9 k-points, 6 steps): 2.1 min on 16 vCPUs (Intel Xeon)"}, {"method": "r²SCAN0", "program": "our DFT code", "values": {"volume": 11.34, "a": 10.964, "c": 16.993}, "vCPU_hours": 0.9, "longest_run": "Our DFT code, r²SCAN0 single point with band energies (52 atoms, 3×3×3 k-mesh, bands at 1 k-point): 77 s on 16 vCPUs (AMD EPYC)"}, {"method": "r²SCANh", "program": "our DFT code", "values": {"volume": 11.43, "a": 10.996, "c": 17.032}, "vCPU_hours": 0.81, "longest_run": "Our DFT code, r²SCANh single point with band energies (52 atoms, 3×3×3 k-mesh, bands at 1 k-point): 51 s on 16 vCPUs (AMD EPYC)"}]}, "without_a_value": [{"methods": ["revTPSS in VASP"], "why": "Our set-up doesn't run it."}, {"methods": ["r²SCAN-L in VASP"], "why": "Our set-up doesn't run it."}, {"methods": ["OFR2 in VASP"], "why": "Our set-up doesn't run it."}]}